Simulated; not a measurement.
{"formula": "Ag3SbSe2S2", "space_group": "C2", "property": "point defect", "of": {"defect": "S vacancy"}, "method": {"name": "r²SCAN+rVV10 supercell at one k-point, searched from several starting structures in PBEsol, corrected for its size, and set against HSE06's band edges", "program": "VASP 6.6.1, with our DFT code for the band edges and the permittivity, and pydefect 0.10.1 for the correction", "known_error": "Seven anion vacancies' levels were 0.6 eV from measured ones on average; formation energies were 0.5 eV off for Schottky and Frenkel pairs, nearly all in halides, and a like calculation of neutral oxygen vacancies was 0.8 eV off."}, "notes": ["Charges from +2 to 0 were calculated, in a supercell of 48 atoms whose images lie 10.7 Å apart. There, at one mean-value k-point, away from Γ, VASP relaxed six defect structures with PBEsol, and then, with r²SCAN+rVV10, the best at each charge that the defect held. A relaxation stops, often at its first step in the second functional, once it is predicted to gain under 4 meV more in the first or 8 meV in the second, and that gain is counted. One that runs out of steps may have up to 50 meV left. The size correction (after Kumagai and Oba) uses a static permittivity of 10.7 to 14.6 by axis.", "The remaining notes are on the crystal's structure and ground state.", "r²SCAN+rVV10 puts Cu's and Ag's filled d levels too high, so such a compound's gap is typically 0.6 to 1.1 eV too narrow, and can close."], "caution": "Some of these results are doubtful; see the notes after them.", "structure": {"cell": {"a": 12.639, "b": 5.698, "c": 6.149, "beta": 118.61}, "sites": [["Ag", "2a", 0, 0, 0], ["Ag", "4c", 0.2191, 0.3434, 0.2694], ["Sb", "2b", 0, 0.4438, 0.5], ["Se", "4c", 0.1435, 0.169, 0.8354], ["S", "4c", 0.1099, 0.6717, 0.3511]], "relaxed_in": "r²SCAN+rVV10", "starting_structure": "a calculated one from the Open Quantum Materials Database"}, "values": {"host_band_gap_eV": 1.08, "stable_charges": [0], "further_charges_may_be_stable": true, "transition_levels": [], "formation_energy_with_fermi_level_at_valence_band_top_eV": {"0": 0.65}, "formation_energy_with_fermi_level_in_mid_gap_eV": 0.65, "growth_for_these_energies": {"favours_the_defect": "most", "chemical_potentials_from_elements_at_0_K_eV": {"S": -0.11}, "in_equilibrium_with": ["the phases into which the crystal would decompose, in its place", "solid AgSe₂ (structure by analogy)", "solid AgSbSe₂ (structure by analogy)", "solid Ag₂Se from the Materials Project", "solid AgSbS₂ from the Materials Project"]}}, "ground_state": {"method": "r²SCAN+rVV10", "program": "our DFT code", "energy_above_hull_meV_per_atom": 42, "magnetic_order": "none"}, "notes_on_the_results": {"notes": ["Aligned by the mean electrostatic potential, HSE06's valence-band top lies 0.38 eV below r²SCAN+rVV10's, and its conduction-band bottom 0.17 eV above r²SCAN+rVV10's, whose gap is 0.53 eV with the supercell's settings. These values leave out spin–orbit coupling, which hardly changes the ground state's gap. Unless it is said below, a deep level stays put while those edges move, so its depth changes by that edge's shift.", "The defect is neutral at every Fermi level, with no level in the gap.", "At a charge of 0, its nearest Sb (at first 2.38 Å away) moves about 0.45 Å inwards, and its 3 nearest Ag (at first 2.50 to 2.69 Å away) move by 0.3 to 0.7 Å outwards.", "These energies put the crystal 42 meV per atom above its competing phases of other formulas, so it is taken as level with them, which narrows the chemical potentials' range or fixes them.", "No run was made at a negative charge, since the search stops where PBEsol shows no level of the defect's own for more electrons, so such a state isn't ruled out.", "The remaining notes are on the crystal's structure and ground state.", "The crystal's relaxation moved far from the starting structure."]}, "run_times": {"this_property": ["Our DFT code, r²SCAN single point, 2 runs (8 atoms): 22 s (200 k-points) and 46 s (48 k-points) on 4 vCPUs.", "Our DFT code, r²SCAN single point with band energies (8 atoms, 120 k-points, bands at 172 k-points): 19 s on 16 vCPUs (AMD EPYC).", "Our DFT code, r²SCAN single point with band energies (8 atoms, 120 k-points, bands at 5 k-points): 25 s on 4 vCPUs (AMD EPYC).", "Our DFT code, HSE06 single point with band energies (8 atoms, 75 k-points, bands at 2 k-points): 96 s on 16 vCPUs (AMD EPYC).", "Our DFT code, r²SCAN single point with band energies (8 atoms, 5×5×5 k-mesh, bands at 4 k-points): 16 s on 4 vCPUs (AMD EPYC).", "Our DFT code, r²SCAN DFPT Γ-point phonons, permittivity and Born charges with their ground state (8 atoms, 200 k-points, further k-points of its own for the field's response): 2.3 min on 16 vCPUs (AMD EPYC).", "pydefect, finite-size charge corrections, 3 runs: 3 s each on 4 vCPUs (AMD EPYC), summing to 9 s.", "Its runs, timed or not, include those on the perfect crystal, and any on an element, but not those behind its hull of competing phases."]}}